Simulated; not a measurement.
{"formula": "CaTi(BO3)2", "space_group": "R-3", "property": "relaxed structure and formation energy", "method": {"name": "r²SCAN", "program": "dft", "known_error": "On oxides and halides in our tests, it missed measured formation enthalpies by 0.07 eV per atom and volumes by 1% on average. Its competing phases and elements may have used any of our builds. Put on one zero, their energies agreed within 0.13 meV per atom in nine of ten, but about one magnetic run in fifty ended in another state."}, "notes": ["A learned potential took the relaxation's first steps, and DFT finished it. No distortion of lower symmetry was looked for, except any that an order of spins or orbitals brings, so the crystal may be unstable against one.", "The hull is built from a list of measured and predicted phases of these elements, in the same method. Most of those were relaxed by a learned potential and then loosely by DFT, which in a few left the potential's cell as it was.", "In our tests the cohesive energies of 22 transition metals missed by 0.4 eV per atom on average, and a compound carries its elements' errors in proportion.", "Our list of phases has no other structure of this formula, so none was compared.", "In a wide-gap oxide of Ti, V, Nb, Ta, Mo or W, the gap in r²SCAN is typically 0 to 15% below the measured edge of absorption, by our tests."], "structure": {"cell": {"a": 4.816, "c": 15.602}, "sites": [["Ca", "3a", 0, 0, 0], ["Ti", "3b", 0, 0, 0.5], ["B", "6c", 0, 0, 0.2385], ["O", "18f", 0.0273, 0.4082, 0.9071]], "relaxed_in": "r²SCAN", "before_relaxation": {"source": "a calculated one, made by putting other elements into a structure from the Materials Project or the Crystallography Open Database and relaxing it with the learned potential PET-OMat", "space_group": "R-3", "cell": {"a": 4.862, "c": 15.789}, "sites": [["Ca", "3a", 0, 0, 0], ["Ti", "3b", 0, 0, 0.5], ["B", "6c", 0, 0, 0.2383], ["O", "18f", 0.0276, 0.4093, 0.907]]}}, "values": {"formation_energy_eV_per_atom": -3.045, "energy_above_hull_meV_per_atom": 7, "cohesive_energy_eV_per_atom": 6.66, "band_gap_eV": 3.56, "gap_is_direct": true, "least_direct_gap_eV": 3.56, "density_g_per_cm3": 3.27, "volume_Å3_per_atom": 10.45, "magnetic_order": "none", "dimensions_of_bonding": 3, "is_polar": false, "nearest_neighbours_Å": {"B–O": 1.37, "Ti–O": 1.96, "Ca–O": 2.39}, "neighbours": {"Ca": "6 O at 2.39 Å [CaO₆ octahedron]", "Ti": "6 O at 1.96 Å [TiO₆ octahedron]", "B": "3 O at 1.37 Å", "O": "1 B at 1.37 Å, 1 Ti at 1.96 Å (B–O–Ti 127°) and 1 Ca at 2.39 Å"}, "shortest_distances_of_other_pairs_Å": {"Ca–Ti": 3.81}, "lowest_mixture_of_other_formulas": [{"formula": "CaB2O4", "space_group": "Pccn", "share_of_atoms": 0.7, "formation_energy_eV_per_atom": -2.935, "structure_is_from": "the Materials Project"}, {"formula": "TiO2", "space_group": "I4_1/amd", "share_of_atoms": 0.3, "formation_energy_eV_per_atom": -3.326, "structure_is_from": "the Materials Project"}], "energy_above_that_mixture_meV_per_atom": 7}, "notes_on_the_results": {"notes": ["Through its 6 O, Ca shares corners with 6 Ti and 6 B. Through its 6 O, Ti shares corners with 6 Ca and 6 B. Through its 3 O, B shares corners with 3 Ca and 3 Ti.", "The formation energy is relative to fcc Ca, ω-Ti (lower in r²SCAN than its usual form), α-rhombohedral B and O₂ molecules.", "The TiO₂ in the mixture lies 14 meV per atom below its usual form, which is in space group P4_2/mnm (COD 9001681).", "No moments survive from a start with parallel spins.", "The band gap is direct, at the zone-boundary point k = (0, 0.5, 1). Here k is in the reciprocal axes of the conventional cell."]}, "run_times": {"relaxation_and_ground_state": ["The learned potential PET-MAD, first guess at the structure, which DFT may not use (10 atoms): 12 s on 4 vCPUs (Intel Xeon).", "r²SCAN single point, 2 runs (10 atoms): 9 s (98 k-points, spin-polarised) and 11 s (432 k-points) on 4 vCPUs (Intel Xeon).", "r²SCAN relaxation (10 atoms, 98 k-points, 5 steps): 12 s on 4 vCPUs (Intel Xeon).", "r²SCAN single point with band energies, 3 runs (10 atoms, 98 k-points): from 7 s (bands at 19 k-points) to 17 s (bands at 138 k-points) on 4 vCPUs (AMD EPYC), summing to 32 s.", "Together these used 5.1 vCPU-minutes."]}}